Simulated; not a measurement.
{"step": "MoO2Cl* → MoOCl* + O*", "face": "Mo₅Si₃(110)", "about": "Part of a network of reactions for the thermal atomic layer deposition of Mo5Si3 on itself. The slab was cut from the crystal at rev-vdW-DF2's lattice (a = 9.661, c = 4.905 Å), and is 6.8 Å thick, with its lowest 39% of atoms held and Si outermost. In rev-vdW-DF2 it had the lowest surface energy of 18 endings of 3 low-index faces that aren't polar, each in its smallest cell, at chemical potentials midway between those of the film's equilibria with its two neighbouring solids. In rev-vdW-DF2's tests of this slab with Cl, CO and an adatom, a finer k-mesh than the energies' moved an energy of adsorption by up to 0.01 eV (0.7%), a wider cell (where the site was the same) by 0.010 eV (0.5%), and more held layers by 0.11 eV (5.8%), where the percentages are of those energies' mean size.", "method": "Plane-wave PAW DFT in our DFT code. rev-vdW-DF2 made the structures and vibrations, from starts that learned potentials proposed, and r²SCAN+rVV10, optB88-vdW and RPBE are single points on those structures. optB88-vdW is close kin to rev-vdW-DF2, so their agreement shows little, and RPBE has no dispersion, so it binds large fragments too weakly. A star marks what is adsorbed. Each fragment is alone in its cell on a clean face, where a film that grows is crowded and rough. Energies are electronic, with no zero-point energy unless they say so. The slab is Mo30Si24, with its lowest 21 atoms held, in a cell of 1.01 nm² by 22.5 Å, with a dipole correction. Its k-mesh is 2×2 shifted for structures and 3×3 for energies, which are extrapolated from a Gaussian smearing of 0.2 eV. Each energy had a search for lower electronic states. rev-vdW-DF2's also tested for a magnet, and the other methods have spin only where it found one. Wavenumbers are with the slab held still, so by the reduced mass the stretch of a bond to one of its atoms is too low, by up to about half where that atom is much the lighter. Reactants and products are each at their lowest found, and apart, from runs that aren't among those timed here. Atoms count as bonded within 1.22 times the sum of their covalent radii plus 0.1 Å, and hollows of different stacking aren't told apart.", "search": "The learned potential PET-MAD began 18 scans and 40 guesses with the bonds half made, and refined the lowest, which it also tried at 24 other places. Another learned potential climbed from 32 copies of the lowest tops. DFT tried 2 of the lowest paths, and a lower one may exist. Moves between sites and conformers are taken to be faster than the step. One calculator jumped between all these structures, which is the likely cause of any warning on its trajectory's energy.", "known_errors": ["Against 15 barriers of small molecules on Ru, Rh, Ir and NiAl, derived from measurements (three are those of functionals that match molecular beams, one of them RPBE), the mean absolute error was 0.41 eV (46% of the mean size) in rev-vdW-DF2, 0.50 (55%) in r²SCAN+rVV10, 0.35 (39%) in optB88-vdW and 0.16 (18%) in RPBE. On average rev-vdW-DF2 put the 7 from the gas 0.56 eV (77%) too low, the 5 splittings on the surface 0.29 eV (31%) too low and the 3 recombinations 0.28 eV (22%) too high. In rev-vdW-DF2, 29 differences between them of over 0.2 eV (0.87 on average) were 58% off, and 86% had the right sign. So rev-vdW-DF2 missed our pass mark (0.2 eV and 25%, with differences under 50% off and 85% right in sign). RPBE met it. Trends between faces are barely tested. No measured case had a halogen, a precursor or a large ligand, or was on Mo or a silicide.", "In all 26 whole reactions that were checked against tabulated enthalpies (of metal halides, carbonyls and RuO₄), all four methods put the way from the gaseous precursor to the film too far uphill, by a mean 1.6 to 1.9 eV a molecule (47% to 57% of the mean size). Their spread doesn't show this error, and how it's shared among the steps is unknown.", "A random 162 steps were searched again on PET-MAD alone, about three times as hard and from another seed. In rev-vdW-DF2 its top was over 0.1 eV lower (about 14% of a typical barrier) in 24, and that much higher in 11. Only 10 of the lower ones were converged saddles that lead to the products, and those were at most 0.5 eV lower.", "As a test of the program alone, VASP made r²SCAN+rVV10 single points on the same structures for 1099 steps of smaller fragments without spin. Its barriers differed from our DFT code's by a mean 0.004 eV (0.6% of their mean size), and by at most 0.03."], "outcome": "The top is a saddle that was converged on DFT's forces, with a negative curvature along its mode. DFT relaxations from its two sides gave the structures before and after it. Those could stop at 0.05 eV/Å, so either may be a shelf and no true minimum.", "top_above_the_reactants_eV": {"rev-vdW-DF2": 0.42, "r²SCAN+rVV10": 0.48, "optB88-vdW": 0.37, "RPBE": 0.12, "range": "0.36 eV, 104% of their mean size (0.11 eV without RPBE)"}, "reaction_energy_eV": {"rev-vdW-DF2": -0.35, "r²SCAN+rVV10": -0.39, "optB88-vdW": -0.36, "RPBE": -0.32, "range": "0.07 eV, 20% of their mean size (0.04 eV without RPBE)", "signs": "agree"}, "rates": {"about": "By transition-state theory, at kT/h over the highest in free energy of the top and the two sides, with no tunnelling, diffusion or count of equivalent paths. Where two fragments meet, a constant is per site, and is to be multiplied by both coverages. The adsorbate's atoms vibrate harmonically on a rigid slab, with imaginary modes and those under 50 cm⁻¹ raised to that, which understates the entropy of what is loosely bound.", "°C": [200, 300, 400], "forward": {"rev-vdW-DF2_zero_point_change_to_the_top_eV": -0.04, "rev-vdW-DF2_prefactor_over_the_top_at_300_°C_per_s": "4.6e+13", "log10_rate_constant_per_s": {"rev-vdW-DF2": [9.6, 10.4, 10.9], "r²SCAN+rVV10": [8.9, 9.8, 10.4], "optB88-vdW": [10.1, 10.8, 11.2], "RPBE": [12.7, 12.9, 13.1], "range": [3.8, 3.1, 2.7], "range_without_RPBE": [1.2, 1.0, 0.8]}}, "backward": {"rev-vdW-DF2_zero_point_change_to_the_top_eV": -0.03, "rev-vdW-DF2_prefactor_over_the_top_at_300_°C_per_s": "4.2e+13", "log10_rate_constant_per_s": {"rev-vdW-DF2": [5.8, 7.2, 8.2], "r²SCAN+rVV10": [4.6, 6.2, 7.4], "optB88-vdW": [6.1, 7.5, 8.4], "RPBE": [9.2, 10.0, 10.6], "range": [4.6, 3.8, 3.2], "range_without_RPBE": [1.5, 1.3, 1.0]}}}, "in_rev-vdW-DF2": {"apart": {"MoO2Cl*": "Mo to 3 Mo and 3 Si; Cl to 2 Mo; O to 1 Si; O to 2 Mo", "MoOCl*": "Mo to 3 Mo and 3 Si; Cl to 2 Mo; O to 2 Mo", "O*": "O to 2 Mo and 1 Si"}, "along_the_path": {"before": {"eV_against_the_top_on_the_structures_mesh": -0.05, "parting_Mo1–O3_Å": 2.16, "bonded": "Mo to 3 Mo and 3 Si; O to 2 Mo (×2)"}, "top": {"eV_against_the_top_on_the_structures_mesh": 0.0, "parting_Mo1–O3_Å": 2.73, "bonded": "Mo to 3 Mo and 3 Si; O to 2 Mo (×2)"}, "after": {"eV_against_the_top_on_the_structures_mesh": -0.79, "parting_Mo1–O3_Å": 4.14, "bonded": "Mo to 3 Mo and 3 Si; O to 2 Mo and 1 Si; O to 2 Mo"}}, "at_the_top": {"bonds_to_the_slab_Å": {"Mo1–Si(s)": [2.41, 2.47, 2.56], "Mo1–Mo(s)": [2.89, 3.01, 3.05], "O3–Mo(s)": [1.96, 1.98], "O4–Mo(s)": [1.99, 2.09]}, "own_bonds_Å": {"Mo1–Cl2": 2.28, "Mo1–O4": 2.18}, "bader_charge_e": -1.6, "bader_charges_e": {"Mo1": 0.87, "Cl2": -0.49, "O3": -0.97, "O4": -1.02}, "work_function_eV": {"clean": 4.92, "with_it": 5.48}, "d_band_centre_of_the_bonded_atoms_when_clean_eV": -0.34, "largest_move_of_a_slab_atom_Å": 0.27, "wavenumbers_cm-1": "44 50 63 106 160 197 230 321 334 385 493 543", "structure_Å": "Mo1 0.00 0.00 0.77; Cl2 0.00 -0.35 3.03; O3 0.74 -2.62 0.55; O4 -2.15 0.27 0.52; Mo(s) 0.81 0.67 -2.04; Si(s) -0.84 -1.18 -1.15; Mo(s) 1.89 -1.79 -0.83; Mo(s) -1.73 1.60 -0.90; Si(s) 2.38 0.62 0.09; Si(s) 0.65 2.28 0.08; Mo(s) 0.06 -3.79 -0.87; Mo(s) -3.55 -0.42 -0.87"}}, "doubts": ["Some of these results are doubtful; see the notes after them."], "notes_on_the_results": {"doubts": ["On a rigid slab the saddle has no imaginary mode, so its lowest one is left out of the rates."]}, "run_times": ["a search for a fragment's poses with the learned potential PET-MAD (58 atoms): 459 s on 16 vCPUs (Intel Xeon).", "a search for a step's saddles with the learned potential PET-MAD (58 atoms): 814 s on 16 vCPUs (AMD EPYC).", "rev-vdW-DF2 search for a saddle and its ends in our DFT code, with the learned potential PET-MAD choosing the steps, 2 runs (58 atoms): 233 to 495 s each on 16 vCPUs (AMD EPYC, Intel Xeon).", "rev-vdW-DF2 relaxation of a slab in our DFT code (54 atoms): 20 s on 16 vCPUs (AMD EPYC).", "rev-vdW-DF2 single point on a slab in our DFT code, with a search for lower electronic states, 3 runs (54 to 58 atoms): 14 to 574 s each on 16 vCPUs (AMD EPYC, Intel Xeon).", "r²SCAN+rVV10 single point on a slab in our DFT code, with a search for lower electronic states, 2 runs (54 to 58 atoms): 105 to 181 s each on 16 vCPUs (AMD EPYC, Intel Xeon).", "optB88-vdW single point on a slab in our DFT code, with a search for lower electronic states, 2 runs (54 to 58 atoms): 19 to 26 s each on 16 vCPUs (AMD EPYC).", "RPBE single point on a slab in our DFT code, with a search for lower electronic states, 2 runs (54 to 58 atoms): 16 to 25 s each on 16 vCPUs (AMD EPYC).", "searches for saddles and their ends with a learned potential, and not DFT (58 atoms): 20 s on one shared H100.", "rev-vdW-DF2 force constants of an adsorbate by finite differences in our DFT code (58 atoms): 1,003 s on 16 vCPUs (Intel Xeon)."]}